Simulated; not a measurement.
{"formula": "Na3CoCr3S8", "space_group": "R-3m", "property": "band gap", "method": {"name": "HSE06, without phonons or spin–orbit coupling", "program": "dft", "known_error": "In our tests HSE06 left no gap in two magnets that are measured to have one of about 1 eV or more."}, "notes": ["The calculation keeps the crystal's symmetry, so it could miss a gap that needs orbitals or charges to order, or atoms to pair.", "The remaining notes are on the crystal's structure and ground state.", "Without a U, r²SCAN can turn an insulating sulfide or selenide with moments into a metal, as r²SCAN did GaV₄S₈ in our tests, though most such metals had no gap in HSE06 either.", "r²SCAN can give a metal moments that are too large, or that the real one lacks, and can choose the wrong order."], "caution": "The crystal's structure or ground state is in some doubt; see the notes after the results.", "structure": {"cell": {"a": 6.924, "c": 19.934}, "sites": [["Na", "9d", 0.5, 0, 0.5], ["Co", "3a", 0, 0, 0], ["Cr", "9e", 0.5, 0, 0], ["S", "6c", 0, 0, 0.2665], ["S", "18h", 0.1606, 0.8394, 0.0641]], "relaxed_in": "r²SCAN", "starting_structure": "a calculated one from the Alexandria database"}, "values": {"band_gap_eV": 0.0}, "ground_state": {"method": "r²SCAN", "program": "dft", "energy_above_hull_meV_per_atom": 59, "band_gap_eV": 0.0, "magnetic_order": "ferromagnetic", "kind_of_order_is_decided_in_this_method": false}, "notes_on_the_results": {"notes": ["It isn't counted as a half-metal in HSE06: the minority spin has a gap of 2.57 eV, but the Fermi level lies at or beyond its lower edge.", "The remaining notes are on the crystal's structure and ground state.", "The magnetic order is undecided, since the lowest states are too close to rank with confidence.", "The ground state's Fermi level lies about 0.2 eV below a gap of about 1.3 eV, with 1 hole between them for every 15 atoms."]}, "run_times": {"this_property": ["HSE06 single point with band energies (15 atoms, 4×4×4 k-mesh, bands at 4 k-points, spin-polarised): 1.7 min on 16 vCPUs (Intel Xeon).", "HSE06 single point with band energies (15 atoms, 4×4×4 k-mesh, bands at 4 k-points, spin-polarised): 34 s on 32 vCPUs (AMD EPYC).", "PBEsol+U single point, 6 runs (15 atoms, 16 k-points, spin-polarised): 7 to 21 s each on 4 vCPUs, summing to 79 s.", "PBEsol+U search for the lowest filling of the orbitals (15 atoms, 16 k-points, spin-polarised, light settings): 40 s on 4 vCPUs (Intel Xeon).", "Together these used 54 vCPU-minutes."]}}